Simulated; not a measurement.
{"formula": "Y5In2Te2", "space_group": "Cmce", "property": "magnetic moments under pressure", "method": {"name": "r²SCAN+rVV10, from cells of slightly less and more volume with the shape and atoms relaxed, at 0 K", "program": "dft", "known_error": "In our tests of r²SCAN on three strongly magnetic metals, the net moment's fall with pressure was within 12% of the measured one in two of them, but three times too small in YFe₂, and in 29 crystals whose d ln m/d ln V was 1 or more, another meta-GGA found no magnetic order in half, and typically differed by a factor of two in the rest."}, "notes": ["The values leave out spin–orbit coupling.", "The remaining notes are on the crystal's structure and ground state.", "r²SCAN+rVV10 can give a metal moments that are too large, or that the real one lacks, and can choose the wrong order."], "structure": {"cell": {"a": 15.413, "b": 8.122, "c": 8.115}, "sites": [["Y", "4a", 0, 0, 0], ["Y", "16g", 0.1346, 0.1686, 0.3318], ["In", "8f", 0, 0.1286, 0.6277], ["Te", "8d", 0.2037, 0, 0]], "relaxed_in": "r²SCAN+rVV10", "starting_structure": "a calculated one from the Alexandria database"}, "values": {"log_moment_slope_with_log_volume": 0.15, "hydrostatic_bulk_modulus_GPa": 63.7}, "ground_state": {"method": "r²SCAN+rVV10", "program": "dft", "energy_above_hull_meV_per_atom": 0, "magnetic_order": "ferromagnetic"}, "notes_on_the_results": {"notes": ["With 2% less and more volume (steps of 0.02 in ln V), and the shape and atoms relaxed, in the same magnetic order, the pressure changes by +1.33 and −1.22 GPa, which is a bulk modulus of 63.7 GPa. Each 1% of volume changes a by 0.30%, b by 0.35% and c by 0.35%.", "The integral of the spin density's size, which is 0.38 μB per atom, changes by −0.32% when squeezed and by +0.28% when stretched, so d ln m/d ln V is 0.15. The net moment changes by −0.001 and 0.000 μB per formula unit."]}, "run_times": {"this_property": ["r²SCAN+rVV10 relaxation in a fixed cell, 6 runs (18 atoms, 200 k-points, spin-polarised): from 84 s (1 step) to 3.1 min (3 steps) on 16 vCPUs (Intel Xeon), summing to 14 min."]}}